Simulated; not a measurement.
{"material": "amorphous Ge₂₀As₈Te₇₂", "family": "selector and phase-change alloys", "design": {"base": "Te", "second": "Ge", "second_percent": 20, "third": "As", "third_percent": 8, "fourth": null, "fourth_percent": 0}, "nominal_atomic_percent": {"As": 8.0, "Ge": 20.0, "Te": 72.0}, "method": "One cell of this glass, which learned potentials quenched from the melt and DFT then relaxed. One cell's values scatter about the glass's. The melts were cooled under a load, which was chosen to bring six trial glasses near their measured densities. So fast a quench leaves more disorder than a real glass has, and the composition may really crystallise or unmix. VASP then calculated the cells in r²SCAN+rVV10 at one k-point, without spin. A cell counts as relaxed if no force is over 0.15 eV/Å. A learned potential proposes how the ions follow a strain or a field, and directions in which it slides are pinned. That can leave one cell's modulus a fifth too high. The moduli are Voigt's averages, an upper bound. Neighbours are counted within 0.4 Å of the sum of their covalent radii but not across four-membered rings, and their means are over the atoms. The mean bond length averages each kind of bond's median. The formation energy is from the elements' crystals and molecules, whose runs had their own cutoff and k-meshes, with no correction. The electrons' responses are plain r²SCAN's. The spectrum is of independent electrons on a finer mesh, with the empty bands raised by HSE06's shift. Tauc's line is fitted where α is 100,000 to 400,000 per cm. The index is at 1550 nm, from that spectrum alone. The index leaves out the defects' absorption, below the Tauc gap or under 0.25 eV in r²SCAN. A nearly gapless cell's index can be a fifth from the others'.", "check_against_measurements": {"summary": "Against measurements on chalcogenide films and glasses, this method's mean error, and its root-mean-square error in a change, were: density 3% low and 4% (32 cases, and 1 with no value); Young's modulus 14% low and 20% (32 cases); index 7% high and 11% (18 cases); dielectric constant κ 4% high and 24% (8 cases, and 2 with no value); Tauc gap 22% low and 29% (27 cases). Over amorphous materials of all sorts, they were 1% high and 2% for 50 bond lengths, and 1% high and 13% for 53 coordination numbers. Between like materials the Tauc gap did no better than predicting no change. There were too few cases to judge dielectric constant κ. No formation energy or thermal conductivity was compared.", "properties": {"density": {"bar": "met", "least_change_taken_as_resolved": "10%"}, "Young's modulus": {"bar": "missed, with an error in a change of 20%, against a bar of 13% and 44% for predicting no change", "least_change_taken_as_resolved": "22%"}, "refractive index": {"bar": "missed, with an error in a change of 11%, against a bar of 3.5% and 22% for predicting no change", "least_change_taken_as_resolved": "13%"}, "mean bond length": {"bar": "missed, with an error in a change of 2.7% among films, against a bar of 2% and 22% for predicting no change", "least_change_taken_as_resolved": "4%"}, "mean coordination number": {"bar": "missed, with an error in a change of 13% (15% among films), against a bar of 10% and 69% for predicting no change", "least_change_taken_as_resolved": "17%"}}, "failed": {"Tauc gap, between like materials": "an error in a change of 29%, against a bar of 9% and 24% for predicting no change"}}, "atoms_in_the_cell": {"As": 8, "Ge": 20, "Te": 72}, "density_g_per_cm3": 5.443, "youngs_modulus_gpa": 19.595, "mean_coordination": 2.56, "mean_bond_length_angstrom": 2.68, "formation_energy_ev_per_atom": 0.072, "static_dielectric_constant": 24.922, "refractive_index": 4.482, "tauc_gap_ev": 0.625, "bulk_modulus_gpa": 16.627, "shear_modulus_gpa": 7.516, "electronic_dielectric_constant": 15.316, "hse06_gap_between_levels_at_gamma_ev": 0.803, "failures": [], "structure_from_the_learned_potential": {"cubic_cell_side_angstrom": 15.123, "positions_angstrom": {"As": [[7.66, 1.853, 14.014], [1.5, 0.546, 14.153], [11.958, 6.257, 14.121], [10.591, 10.146, 0.986], [15.098, 7.802, 12.966], [0.104, 12.988, 2.213], [12.64, 11.529, 5.077], [12.019, 11.401, 9.336]], "Ge": [[3.439, 9.303, 14.116], [12.954, 14.207, 13.862], [6.452, 2.094, 5.638], [9.439, 14.067, 8.802], [5.141, 5.559, 6.711], [1.688, 13.635, 6.352], [14.827, 1.197, 11.024], [9.197, 13.618, 14.578], [7.38, 10.94, 7.927], [5.266, 7.923, 1.883], [8.504, 7.522, 9.232], [3.398, 12.255, 3.724], [7.29, 5.296, 12.657], [12.237, 4.397, 5.879], [4.151, 12.052, 11.782], [2.866, 5.707, 14.977], [12.549, 1.629, 3.665], [14.795, 11.187, 3.889], [6.39, 5.069, 3.281], [1.108, 5.149, 6.73]], "Te": [[1.752, 7.989, 0.5], [11.722, 5.249, 8.301], [7.818, 0.039, 4.81], [5.884, 14.915, 8.811], [14.589, 4.792, 4.75], [4.926, 14.482, 14.877], [5.805, 3.006, 12.562], [1.828, 11.068, 5.588], [9.023, 7.923, 0.654], [11.37, 2.652, 9.475], [2.357, 11.895, 1.423], [5.436, 5.74, 0.425], [10.03, 7.707, 7.093], [3.078, 1.837, 0.723], [1.795, 2.236, 12.148], [6.252, 8.73, 8.743], [11.442, 1.953, 5.974], [0.803, 7.726, 6.819], [2.146, 14.043, 8.892], [5.391, 10.141, 0.537], [0.075, 1.667, 8.456], [10.338, 11.437, 13.774], [2.709, 5.664, 12.383], [0.893, 4.286, 9.193], [1.523, 4.09, 1.34], [4.76, 14.565, 12.16], [14.148, 11.016, 10.873], [7.474, 4.535, 5.956], [13.708, 12.04, 0.312], [11.538, 14.458, 2.916], [3.577, 11.612, 9.292], [5.003, 5.386, 9.345], [11.956, 9.067, 4.239], [7.645, 7.756, 3.094], [5.096, 8.047, 5.794], [9.394, 3.73, 13.347], [14.58, 8.608, 3.374], [14.028, 8.095, 10.416], [4.518, 1.752, 7.389], [12.585, 2.237, 11.965], [4.503, 8.016, 12.127], [14.33, 14.335, 5.88], [6.203, 10.575, 12.301], [7.744, 5.017, 9.815], [7.358, 13.118, 1.2], [12.969, 8.669, 14.292], [8.27, 1.27, 9.108], [3.427, 14.681, 4.697], [3.24, 4.212, 5.49], [14.987, 13.825, 11.799], [14.232, 1.2, 14.995], [7.954, 12.287, 10.11], [9.589, 10.554, 6.58], [13.851, 11.215, 7.394], [9.795, 13.758, 6.207], [11.093, 6.35, 11.59], [15.107, 1.285, 4.161], [8.054, 3.258, 2.274], [10.717, 0.374, 0.484], [10.824, 5.405, 3.881], [5.678, 2.056, 3.065], [2.047, 11.301, 13.172], [5.633, 12.313, 6.521], [12.182, 3.755, 2.097], [3.337, 7.728, 3.631], [1.568, 7.897, 9.455], [5.775, 11.238, 3.917], [11.863, 13.998, 9.773], [14.294, 5.331, 13.228], [9.338, 11.654, 2.692], [9.508, 8.629, 11.366], [8.735, 15.026, 12.482]]}}, "structure_relaxed_by_dft": {"cubic_cell_side_angstrom": 15.079, "positions_angstrom": {"As": [[7.633, 1.806, 14.076], [1.542, 0.419, 13.964], [11.969, 6.171, 14.113], [10.568, 10.111, 0.998], [0.046, 7.737, 13.01], [0.137, 13.11, 2.168], [12.608, 11.618, 5.125], [11.872, 11.304, 9.239]], "Ge": [[3.384, 9.16, 14.043], [12.942, 14.137, 13.77], [6.446, 2.078, 5.582], [9.373, 13.998, 8.644], [5.202, 5.517, 6.741], [1.649, 13.645, 6.247], [14.79, 1.167, 10.944], [9.199, 13.659, 14.615], [7.272, 10.95, 7.856], [5.222, 7.937, 1.869], [8.465, 7.686, 9.347], [3.366, 12.123, 3.62], [7.406, 5.249, 12.693], [12.318, 4.431, 6.019], [4.062, 11.883, 11.564], [2.829, 5.483, 15.016], [12.472, 1.755, 3.859], [14.716, 11.338, 3.872], [6.374, 5.068, 3.252], [1.145, 5.033, 6.673]], "Te": [[1.726, 7.805, 0.515], [11.947, 5.348, 8.463], [7.907, 0.14, 4.575], [5.786, 14.81, 8.73], [14.635, 4.73, 4.572], [4.821, 14.149, 14.732], [5.815, 3.012, 12.616], [1.774, 11.074, 5.552], [8.924, 7.969, 0.583], [11.216, 2.894, 9.652], [2.212, 11.715, 1.366], [5.416, 5.721, 0.421], [10.058, 7.792, 7.26], [3.175, 1.544, 0.649], [1.883, 2.141, 11.99], [6.155, 8.73, 8.726], [11.375, 2.02, 6.18], [0.889, 7.607, 6.834], [2.123, 14.002, 8.795], [5.257, 10.166, 0.51], [15.049, 1.59, 8.341], [10.361, 11.495, 13.783], [2.632, 5.554, 12.403], [0.866, 4.188, 9.135], [1.613, 3.831, 1.483], [4.736, 14.372, 11.993], [13.96, 10.907, 10.858], [7.518, 4.5, 5.923], [13.621, 12.046, 0.382], [11.725, 14.527, 2.926], [3.462, 11.497, 9.064], [5.105, 5.212, 9.379], [11.818, 9.189, 4.14], [7.618, 7.852, 3.039], [5.086, 8.0, 5.812], [9.403, 3.698, 13.574], [14.4, 8.827, 3.151], [13.892, 8.053, 10.476], [4.404, 1.706, 7.25], [12.625, 2.266, 12.031], [4.522, 7.807, 12.124], [14.221, 14.257, 5.827], [6.148, 10.482, 12.18], [7.875, 5.112, 9.813], [7.376, 13.091, 1.271], [12.949, 8.572, 14.3], [8.15, 1.23, 9.023], [3.292, 14.603, 4.435], [3.325, 4.205, 5.421], [14.958, 13.748, 11.684], [14.25, 1.237, 14.792], [7.931, 12.214, 10.06], [9.494, 10.477, 6.528], [13.728, 10.932, 7.391], [9.841, 13.873, 6.026], [10.784, 6.291, 11.682], [15.037, 1.667, 4.507], [8.097, 3.302, 2.244], [10.8, 0.453, 0.509], [10.791, 5.536, 4.149], [5.668, 2.211, 2.974], [1.961, 11.074, 12.96], [5.963, 12.629, 6.324], [12.112, 3.919, 2.321], [3.305, 7.716, 3.638], [1.456, 7.793, 9.504], [5.748, 11.17, 3.865], [11.794, 13.919, 9.672], [14.326, 5.259, 13.181], [9.407, 11.663, 2.715], [9.574, 8.821, 11.449], [8.662, 14.998, 12.484]]}}, "run_times": ["melt and quench on a learned NEP in LAMMPS, and an anneal on PET-MAD-S 1.6, 6 runs (100 atoms): 1,148 to 1,302 s each on 4 vCPUs (AMD EPYC).", "r²SCAN+rVV10 relaxation in VASP, 6 runs (100 atoms): 1,125 to 2,922 s each on 16 vCPUs (AMD EPYC).", "r²SCAN response to a field in VASP, 2 runs (100 atoms): 3,012 to 3,519 s each on 16 vCPUs (AMD EPYC).", "r²SCAN+rVV10 force constants in VASP, 2 runs (100 atoms): 715 to 961 s each on 16 vCPUs (AMD EPYC, Intel Xeon).", "r²SCAN+rVV10 elastic constants in VASP, 6 runs (100 atoms): 758 to 1,836 s each on 16 vCPUs (AMD EPYC, Intel Xeon).", "HSE06 levels in VASP, 4 runs (100 atoms): 211 to 275 s each on 16 vCPUs (AMD EPYC, Intel Xeon).", "r²SCAN optical spectrum in VASP, 4 runs (100 atoms): 496 to 725 s each on 16 vCPUs (AMD EPYC, Intel Xeon).", "r²SCAN response to a field in VASP, with no result, 2 runs: 91 to 10,050 s each on 16 vCPUs (AMD EPYC, Intel Xeon)."]}